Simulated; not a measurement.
{"material": "amorphous SiO₂/largely crystalline HfO₂ with an oxide layer of 50% Ba and 50% Y, at 3.6×10¹⁴ cations/cm²", "family": "thinner and thicker dipole layers between amorphous silica and largely crystalline hafnia", "design": {"dopant": "Y", "codopant": "Ba", "share": 50, "cations": 4}, "added_cations_1e14_per_cm2": {"Ba": 1.81, "Y": 1.81}, "method": "Learned potentials made this structure. NEP89 quenched the two films, and PET-MAD relaxed them, and then, with every mass set to 25 u, melted the middle of the stack at 5000 K, held it at 3200 K for 4.5 ps, cooled it to 1400 K in 9 ps and then to 100 K, and relaxed it. r²SCAN at 500 eV (PAW, Γ point, dipole correction) then relaxed it for up to 12 steps, towards 0.12 eV/Å. Atoms tagged 0 stayed where the potentials put them, and those tagged 2 moved as one body. The undoped stacks' and crystalline oxides' values were calculated beforehand in the DFT code, with the same PAW files. A threshold shift is the vacuum step of a blank, which is the same stack with a layer of HfO₂, less this stack's. The blank's layer has as many cations as this one. What HSE06 adds to the blank is taken from a blank with eight. No cell was tested for whether bonds still join the silica to the hafnia.", "check_against_measurements": "At this dose the method failed its check. With La, Al and Y, mean shifts from the blank were 0.165 V off, where predicting no shift gives 0.166, though the three came out in the measured order. From the stack with no layer, which wasn't the check's zero, they were 0.05 V off. The measured values were interpolated or scaled from other doses, and the other elements and quantities are unchecked at this one. No measured shift was compared for Ba. Measured with Y alone, in other stacks: −0.14 V for 0.1 nm of its oxide, and −0.22 V for 0.7 nm (Zheng et al., IEEE Transactions on Electron Devices, 2022).", "limits": "There is no silicon channel, gate metal or fixed charge, and the layer was put at the interface by hand. The potentials have no explicit long-range electrostatics. PET-MAD's energies favour large dipoles more than r²SCAN's do, so it probably exaggerates differences between layers. The slab's free faces can set its gap. The melt's height is fixed by an assumed volume for each oxide, which the added thickness mostly repeats.", "note": "This is one small glass. Its step scatters from glass to glass by 0.6 to 1.2 V, depending on the layer, so only the mean of many is a prediction. A state's shares are as the DFT code divides it among the atoms, and another division would give other shares.", "zero_of_the_shifts": "The blank only adds HfO₂ to HfO₂, which should shift nothing, yet its vacuum step lies 0.21 ± 0.05 V from that of the stack with no layer, for an unknown cause. So the zero of these shifts is unsure by about that much, and those from the blank were mostly more negative than the measured ones.", "threshold_shift_of_all_cells_V": {"mean": -0.535, "standard_error": 0.074, "cells": 128, "mean_from_the_stack_with_no_layer": -0.322}, "r2SCAN": {"vacuum_step_hafnia_less_silica_eV": 0.498, "slab_gap_eV": 3.628, "highest_filled_state_shares": {"O": 0.95, "Si": 0.0, "Hf": 0.05, "Ba": 0.0, "Y": 0.0}, "lowest_empty_state_shares": {"O": 0.71, "Si": 0.25, "Hf": 0.01, "Ba": 0.03, "Y": 0.01}, "threshold_shift_V": -1.558, "largest_force_left_eV_per_angstrom": 0.032, "dopants": {"Ba": {"effective_coordination_number": 6.08, "oxygen_bond_angstrom": 2.715, "share_of_its_oxygens_on_Si": 0.54, "share_of_its_oxygens_on_Hf": 0.62}, "Y": {"effective_coordination_number": 4.88, "oxygen_bond_angstrom": 2.193, "share_of_its_oxygens_on_Si": 0.6, "share_of_its_oxygens_on_Hf": 0.6}}, "Si_O_Si_bridges": 42, "oxygens_on_one_Si": 12, "O_O_bonds": 0}, "structure_from_the_learned_potentials": {"cell_angstrom": [10.5, 10.5, 28.0], "elements": "O O Si O O O O Si Si O O Si O O O Si O O Si Si Si O O Si O O O Si O O Si Si O O O O O Si Si O O O Si Si O O Si O O Si O O O O O O O O O Si O Si Si O O O O Si Si O O Si Hf O O O Hf Hf O O O Hf O Hf O Hf Hf O O Hf Hf O O O O Hf O O O O Hf Hf O Hf Hf O O O O O O O O O Hf Hf Hf Hf O O O O O Hf O O Hf O O O O Hf O O O Hf Hf O O O Hf O O O Ba O O Y O O Y Ba O", "tags": "100010111010110001101101111100110011101101010001000101011110010100001000112212121111212222222122211212122112112211121222122111111112122211221221111111111", "positions_angstrom": [[10.18, 3.324, 9.623], [0.514, 7.755, 8.033], [7.578, 5.099, 6.071], [5.448, 2.96, 7.425], [9.743, 1.394, 11.233], [6.96, 9.418, 5.854], [9.715, 9.79, 12.597], [9.246, 4.495, 10.307], [2.687, 0.5, 9.483], [1.35, 4.02, 5.487], [4.669, 9.341, 12.792], [0.034, 3.964, 6.471], [1.366, 1.393, 9.764], [6.011, 1.364, 10.571], [3.249, 5.728, 5.717], [6.077, 6.374, 8.325], [7.47, 6.648, 5.497], [9.773, 5.932, 9.693], [10.276, 1.728, 9.763], [3.808, 7.034, 6.481], [6.216, 4.34, 10.308], [7.742, 4.015, 9.856], [5.039, 7.69, 5.652], [8.527, 0.277, 15.764], [0.997, 7.815, 11.83], [5.403, 9.353, 10.117], [7.879, 10.079, 10.6], [1.423, 7.706, 15.662], [6.71, 7.757, 7.758], [0.316, 5.029, 7.662], [6.5, 0.004, 9.792], [4.239, 9.203, 11.279], [4.504, 6.445, 7.855], [2.979, 3.756, 7.558], [9.4, 4.513, 11.906], [3.203, 10.48, 10.929], [1.234, 8.758, 14.333], [4.164, 3.02, 8.382], [0.18, 8.555, 13.056], [9.775, 0.887, 14.979], [4.05, 3.232, 5.234], [1.863, 6.305, 9.627], [5.555, 2.891, 5.819], [8.712, 0.299, 11.799], [9.461, 0.794, 8.665], [3.743, 1.508, 8.79], [9.966, 0.881, 7.135], [2.654, 7.75, 16.71], [0.534, 10.145, 6.823], [2.902, 4.169, 5.967], [2.411, 9.718, 8.562], [6.086, 5.945, 9.915], [6.595, 4.036, 5.307], [6.232, 3.64, 11.828], [0.008, 2.388, 6.859], [7.611, 1.244, 12.627], [5.051, 1.796, 13.154], [2.243, 5.532, 12.062], [3.5, 7.783, 10.993], [0.559, 6.25, 8.673], [9.084, 4.483, 5.905], [6.201, 1.973, 12.063], [1.488, 8.949, 7.477], [4.779, 3.755, 9.714], [8.576, 0.774, 6.325], [6.12, 1.372, 5.644], [6.996, 5.216, 7.606], [7.029, 0.372, 6.58], [2.201, 6.848, 11.138], [2.605, 8.134, 6.591], [6.599, 0.377, 8.204], [6.583, 7.89, 6.133], [1.014, 1.804, 15.702], [3.198, 9.066, 19.066], [6.458, 5.522, 22.758], [1.539, 0.274, 20.952], [3.476, 3.766, 18.438], [2.65, 9.021, 21.234], [7.461, 3.79, 17.112], [9.316, 3.772, 20.753], [9.604, 7.43, 13.512], [0.742, 4.785, 16.288], [7.2, 1.253, 15.685], [9.329, 3.652, 18.603], [4.016, 2.024, 22.722], [8.645, 7.157, 15.32], [0.063, 0.27, 22.339], [4.069, 0.274, 20.758], [9.264, 2.023, 22.713], [2.653, 2.023, 21.243], [7.9, 5.521, 21.23], [9.263, 5.526, 22.709], [6.459, 9.017, 22.758], [2.848, 1.946, 19.148], [1.207, 2.022, 22.766], [5.314, 0.268, 22.343], [4.066, 3.771, 20.759], [0.355, 8.849, 18.95], [8.746, 0.24, 17.406], [6.785, 3.769, 20.951], [3.698, 7.23, 18.372], [5.313, 7.269, 22.336], [8.186, 7.259, 17.303], [5.314, 3.77, 22.344], [7.902, 2.021, 21.236], [8.032, 5.46, 19.092], [2.68, 5.597, 19.081], [1.536, 3.772, 20.952], [10.466, 7.694, 16.41], [5.637, 7.678, 17.832], [9.313, 7.27, 20.747], [6.786, 0.27, 20.948], [0.889, 3.615, 14.382], [4.089, 10.459, 16.519], [6.748, 1.912, 17.602], [0.061, 3.771, 22.341], [7.049, 9.058, 17.641], [2.65, 5.523, 21.236], [1.206, 5.524, 22.76], [9.318, 0.275, 20.751], [9.578, 5.403, 15.153], [4.064, 7.269, 20.752], [6.458, 2.018, 22.762], [3.907, 0.359, 18.41], [7.913, 2.203, 19.141], [0.073, 2.225, 19.128], [10.386, 0.306, 18.736], [4.825, 5.263, 17.828], [10.495, 5.417, 18.103], [1.595, 6.217, 14.999], [1.184, 0.566, 17.228], [0.061, 7.271, 22.333], [8.169, 8.835, 19.174], [1.533, 7.272, 20.941], [4.016, 9.019, 22.708], [7.9, 9.02, 21.228], [6.732, 5.671, 17.45], [5.996, 0.096, 18.345], [6.784, 7.271, 20.941], [1.208, 9.018, 22.758], [9.726, 7.309, 18.691], [9.265, 9.022, 22.704], [4.014, 5.524, 22.714], [2.358, 1.243, 14.348], [2.673, 2.878, 12.442], [10.065, 3.147, 16.662], [2.258, 3.543, 16.831], [0.342, 5.467, 13.226], [6.994, 6.047, 15.45], [7.935, 9.245, 15.553], [4.188, 0.17, 14.447], [8.132, 3.466, 14.474], [4.914, 2.457, 17.8]]}, "structure_after_r2SCAN": {"cell_angstrom": [10.5, 10.5, 28.0], "elements": "O O Si O O O O Si Si O O Si O O O Si O O Si Si Si O O Si O O O Si O O Si Si O O O O O Si Si O O O Si Si O O Si O O Si O O O O O O O O O Si O Si Si O O O O Si Si O O Si Hf O O O Hf Hf O O O Hf O Hf O Hf Hf O O Hf Hf O O O O Hf O O O O Hf Hf O Hf Hf O O O O O O O O O Hf Hf Hf Hf O O O O O Hf O O Hf O O O O Hf O O O Hf Hf O O O Hf O O O Ba O O Y O O Y Ba O", "tags": "100010111010110001101101111100110011101101010001000101011110010100001000112212121111212222222122211212122112112211121222122111111112122211221221111111111", "positions_angstrom": [[10.179, 3.344, 9.568], [0.514, 7.755, 8.033], [7.578, 5.099, 6.071], [5.448, 2.96, 7.425], [9.638, 1.494, 11.2], [6.96, 9.418, 5.854], [9.684, 9.868, 12.483], [9.191, 4.484, 10.237], [2.674, 0.505, 9.488], [1.35, 4.02, 5.487], [4.689, 9.338, 12.75], [0.034, 3.964, 6.471], [1.342, 1.388, 9.767], [5.92, 1.361, 10.526], [3.249, 5.728, 5.717], [6.077, 6.374, 8.325], [7.47, 6.648, 5.497], [9.75, 5.93, 9.657], [10.256, 1.751, 9.755], [3.808, 7.034, 6.481], [6.211, 4.331, 10.276], [7.706, 3.961, 9.751], [5.039, 7.69, 5.652], [8.247, 0.366, 15.554], [0.945, 7.899, 11.677], [5.37, 9.337, 10.067], [7.839, 10.113, 10.56], [1.218, 7.764, 15.522], [6.71, 7.757, 7.758], [0.316, 5.029, 7.662], [6.454, 0.006, 9.782], [4.228, 9.192, 11.253], [4.504, 6.445, 7.855], [2.979, 3.756, 7.558], [9.248, 4.511, 11.826], [3.182, 10.466, 10.922], [1.138, 8.807, 14.182], [4.164, 3.02, 8.382], [0.098, 8.6, 12.911], [9.503, 1.0, 14.796], [4.05, 3.232, 5.234], [1.874, 6.305, 9.59], [5.555, 2.891, 5.819], [8.637, 0.366, 11.765], [9.461, 0.794, 8.665], [3.743, 1.508, 8.79], [9.966, 0.881, 7.135], [2.428, 7.821, 16.572], [0.534, 10.145, 6.823], [2.902, 4.169, 5.967], [2.411, 9.718, 8.562], [6.11, 5.944, 9.908], [6.595, 4.036, 5.307], [6.214, 3.637, 11.781], [0.008, 2.388, 6.859], [7.497, 1.255, 12.577], [4.9, 1.828, 13.054], [2.144, 5.589, 12.034], [3.487, 7.778, 10.967], [0.559, 6.25, 8.673], [9.084, 4.483, 5.905], [6.093, 1.972, 12.019], [1.488, 8.949, 7.477], [4.758, 3.788, 9.688], [8.576, 0.774, 6.325], [6.12, 1.372, 5.644], [6.996, 5.216, 7.606], [7.029, 0.372, 6.58], [2.159, 6.889, 11.104], [2.605, 8.134, 6.591], [6.599, 0.377, 8.204], [6.583, 7.89, 6.133], [0.752, 1.904, 15.537], [2.902, 9.142, 18.868], [6.116, 5.599, 22.536], [1.197, 0.351, 20.73], [3.191, 3.834, 18.269], [2.308, 9.098, 21.012], [7.152, 3.865, 16.894], [8.974, 3.849, 20.532], [9.492, 7.498, 13.323], [0.472, 4.887, 16.182], [6.901, 1.312, 15.476], [8.986, 3.734, 18.398], [3.674, 2.101, 22.5], [8.399, 7.244, 15.092], [-0.279, 0.347, 22.117], [3.727, 0.351, 20.536], [8.922, 2.1, 22.491], [2.311, 2.1, 21.021], [7.558, 5.598, 21.008], [8.921, 5.603, 22.487], [6.117, 9.094, 22.536], [2.53, 2.015, 18.934], [0.865, 2.099, 22.544], [4.972, 0.345, 22.121], [3.724, 3.848, 20.537], [0.039, 8.938, 18.748], [8.452, 0.319, 17.196], [6.443, 3.846, 20.729], [3.458, 7.295, 18.23], [4.971, 7.345, 22.114], [7.92, 7.35, 17.056], [4.972, 3.846, 22.122], [7.56, 2.097, 21.014], [7.69, 5.553, 18.866], [2.373, 5.671, 18.857], [1.194, 3.848, 20.731], [10.23, 7.774, 16.197], [5.375, 7.736, 17.617], [8.971, 7.347, 20.525], [6.444, 0.347, 20.727], [0.675, 3.683, 14.228], [3.864, 10.454, 16.35], [6.428, 1.983, 17.379], [-0.281, 3.848, 22.12], [6.754, 9.145, 17.402], [2.308, 5.6, 21.014], [0.863, 5.601, 22.538], [8.975, 0.352, 20.529], [9.361, 5.499, 14.971], [3.722, 7.346, 20.53], [6.116, 2.095, 22.54], [3.618, 0.428, 18.234], [7.577, 2.279, 18.922], [-0.262, 2.316, 18.91], [10.081, 0.399, 18.547], [4.553, 5.325, 17.655], [10.171, 5.502, 17.947], [1.397, 6.266, 14.885], [0.898, 0.653, 17.048], [-0.281, 7.348, 22.112], [7.841, 8.911, 18.948], [1.19, 7.349, 20.72], [3.674, 9.096, 22.487], [7.558, 9.097, 21.006], [6.439, 5.768, 17.216], [5.713, 0.165, 18.145], [6.442, 7.348, 20.719], [0.866, 9.095, 22.536], [9.408, 7.408, 18.497], [8.923, 9.099, 22.482], [3.672, 5.601, 22.492], [2.141, 1.315, 14.219], [2.561, 2.989, 12.417], [9.782, 3.256, 16.464], [1.964, 3.602, 16.66], [0.187, 5.508, 13.12], [6.754, 6.127, 15.202], [7.693, 9.328, 15.302], [3.942, 0.179, 14.313], [7.894, 3.582, 14.344], [4.596, 2.516, 17.592]]}, "run_times": ["melt and quench of 2 cells with the learned potential PET-MAD, 64 runs (153 atoms): 1,870 to 5,090 s each on 4 vCPUs (AMD EPYC, Intel Xeon).", "r²SCAN relaxation, 128 runs (153 atoms): 103 to 1,250 s each on 16 vCPUs (AMD EPYC, Intel Xeon).", "HSE06 single point, 4 runs (153 atoms): 381 to 768 s each on 16 vCPUs (AMD EPYC, Intel Xeon)."]}